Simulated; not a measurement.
{"formula": "NaAgZnF4", "space_group": "Imma", "property": "point defect", "of": {"defect": "Na on Ag's site"}, "method": {"name": "HSE06 supercell at one k-point, with the atoms held where r²SCAN left them after a search in PBEsol, and corrected for its size", "program": "VASP 6.6.1, with our DFT code for the band gap and the permittivities, and pydefect 0.10.1 for the correction"}, "notes": ["Charges from +2 to −2 were calculated, in a supercell of 84 atoms whose images lie 11.3 Å apart. There, at one mean-value k-point, away from Γ, VASP relaxed 15 defect structures with PBEsol, and then, with r²SCAN, the best at each charge that the defect held. A relaxation stops, often at its first step in the second functional, once it is predicted to gain under 4 meV more in the first or 8 meV in the second, and that gain is counted. One that runs out of steps may have up to 50 meV left. The size correction (after Kumagai and Oba) uses a static permittivity of 5.4 to 6.9 by axis.", "An electron that might trap itself beside it wasn't sought.", "The remaining notes are on the crystal's structure and ground state.", "r²SCAN puts Cu's and Ag's filled d levels too high, so such a compound's gap is typically 1 to 2 eV too narrow, and can close."], "caution": "Some of these results are doubtful; see the notes after them.", "structure": {"cell": {"a": 6.292, "b": 6.698, "c": 9.392}, "sites": [["Na", "4a", 0, 0, 0], ["Ag", "4e", 0, 0.25, 0.6296], ["Zn", "4c", 0.25, 0.25, 0.25], ["F", "8h", 0, 0.0468, 0.244], ["F", "8i", 0.2338, 0.25, 0.0404]], "relaxed_in": "r²SCAN", "starting_structure": "a calculated one from the Alexandria database"}, "values": {"stable_charges": null, "transition_levels": null}, "ground_state": {"method": "r²SCAN", "program": "our DFT code", "energy_above_hull_meV_per_atom": 48, "magnetic_order": "none"}, "notes_on_the_results": {"notes": ["VASP then ran HSE06 on two of the defect's structures and on the perfect cell, with the atoms held. Those are the states that were stable in r²SCAN or might become so, and the hybrid hasn't tested any other charge. The valence-band top is the perfect cell's highest level, moved by r²SCAN's step from its k-point to the true top, and the gap of 3.8 eV is HSE06's by our DFT code.", "Its levels in HSE06 aren't settled, since the study in r²SCAN, with self-interaction taken out, traps a hole on it, and the hybrid binds it less than that study does, and by under 0.6 eV if at all, on a structure from that study.", "Counting from the valence-band top, the study from r²SCAN's energies, in the same gap, has (+1/0) at 1.18 eV. That study's energy at a charge of +1 isn't plain r²SCAN's, whose self-interaction tends to spread a carrier. The trapped hole's energy is taken from its orbital, as calculated in the same structure without that carrier. Not all of that study's levels are settled.", "These further numbers aren't settled. By HSE06's own states, at +1 and 0, (+1/0) lies 0.24 eV inside the valence band, and the charge is 0 throughout the gap."], "on_the_method": {"known_error": "This sort of defect wasn't checked systematically, but donors' levels deeper than 0.1 eV were 0.3 eV from measured ones on average, and anion vacancies' 0.5 eV."}}, "run_times": {"this_property": ["Our DFT code, r²SCAN single point (14 atoms, 48 k-points): 10 s on 4 vCPUs (Intel Xeon).", "Our DFT code, HSE06 single point with band energies (14 atoms, 48 k-points, bands at 1 k-point): 52 s on 16 vCPUs (Intel Xeon).", "Our DFT code, r²SCAN single point with band energies (14 atoms, 5×5×5 k-mesh, bands at 4 k-points): 16 s on 4 vCPUs (Intel Xeon).", "Our DFT code, r²SCAN DFPT Γ-point phonons, permittivity and Born charges with their ground state (14 atoms, 72 k-points, further k-points of its own for the field's response): 79 s on 16 vCPUs (Intel Xeon).", "pydefect, finite-size charge corrections, 17 runs: 1 to 3 s each on 4 vCPUs (AMD EPYC), summing to 34 s.", "Its runs, timed or not, include those on the perfect crystal, and the semilocal search for the defect's structures."]}}